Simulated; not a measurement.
{"formula": "Cs2TiBr4Cl2", "space_group": "C2/m", "property": "orbital make-up of the electronic states", "method": {"name": "r²SCAN+rVV10, with Löwdin's projections of the states", "program": "our DFT code", "known_error": "In our tests on 61 crystals, our DFT code and VASP agreed within 0.05 eV on a centre and 1 point on a share nine times in ten, but another choice of orbitals often changes a share by 10 to 60% of itself, and typically moves a centre by 0.1 eV, or by 0.3 for an early metal's d and 0.7 for a metal's p."}, "notes": ["Our DFT code projects the states on free atoms' orbitals, made orthogonal by Löwdin's method, and our own script averages over energy, so counts and shares are approximate.", "A shell's centre is the mean energy of the middle 80% of its filled states, over all its element's atoms, and its marks are the means around their 10% and 90% points. Its count includes its share of the bonds, so a formally empty shell has one too.", "Energies are from the valence-band top, and states are counted down to −17 eV. A shell may have gaps between its marks, so its centre is a mean and needn't be a level. Weight in a distant band can pull a mark far out, and the centre too.", "The shares of the highest filled and the lowest empty state are means over any states that are degenerate with them. Those within 0.3 eV can differ, since a flatter band nearby can outweigh that state.", "The rest of the states lies in shells that aren't named, such as most elements' outer s, or in no orbital, as between the atoms. Most metals' empty p shells aren't projected on, so their neighbours' counts and shares take in part of that weight.", "The empty d shell of Cs isn't projected on, so the other atoms' shares take in part of that weight.", "These states are calculated without spin–orbit coupling, which would split Br 4p and Cs 5p.", "The remaining notes are on the crystal's structure and ground state.", "The gap of a halide in r²SCAN+rVV10 is typically 25 to 35% too narrow, by our tests."], "values": {"filled_shells": {"Cs 5p": {"electrons_per_atom": 6.0, "centre_eV": -6.55, "lower_mark_eV": -6.6, "upper_mark_eV": -6.3}, "Ti 3d": {"electrons_per_atom": 2.5, "centre_eV": null, "lower_mark_eV": null, "upper_mark_eV": -1.8}, "Br 4p": {"electrons_per_atom": 5.5, "centre_eV": -1.38, "lower_mark_eV": -2.8, "upper_mark_eV": -0.3}, "Cl 3p": {"electrons_per_atom": 5.5, "centre_eV": -2.02, "lower_mark_eV": -3.3, "upper_mark_eV": -0.5}}, "shares_within_0.3_eV_of_the_valence_band_top_percent": {"Br 4p": 84, "Cl 3p": 14, "Ti 3d": 1, "the rest": 1}, "shares_within_0.3_eV_of_the_conduction_band_bottom_percent": {"Ti 3d": 81, "Br 4p": 11, "Cl 3p": 6, "the rest": 2}, "shares_of_the_highest_filled_state_percent": {"Br 4p": 95, "Cl 3p": 4}, "shares_of_the_lowest_empty_state_percent": {"Ti 3d": 85, "Br 4p": 11, "the rest": 4}}, "structure": {"cell": {"a": 12.672, "b": 7.37, "c": 6.081, "beta": 89.24}, "sites": [["Cs", "4i", 0.3317, 0, 0.2613], ["Ti", "2a", 0, 0, 0], ["Br", "8j", 0.0823, 0.2428, 0.2342], ["Cl", "4i", 0.1512, 0, 0.7747]], "relaxed_in": "r²SCAN+rVV10", "starting_structure": "a calculated one from the Alexandria database"}, "ground_state": {"method": "r²SCAN+rVV10", "program": "our DFT code", "energy_above_hull_meV_per_atom": 23, "magnetic_order": "none"}, "notes_on_the_results": {"notes": ["Part of Ti 3d lies far down, among the s bands, which pull its lower mark down to −7.0 eV, and can pull its centre too, which comes out at −2.54 eV, so neither is given as a value.", "The highest energy at which Cs 5p holds most of the states is −6.40 eV, and the next band begins 2.55 eV above that."]}, "run_times": {"this_property": ["Our DFT code, r²SCAN+rVV10 single point with density of states (9 atoms, 4×4×4 k-mesh, 9×9×9 k-mesh for the density of states): 21 s on 16 vCPUs (Intel Xeon)."]}}